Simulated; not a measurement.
{"material": "amorphous As₄₅In₁₅Se₄₀", "nominal_atomic_percent": {"As": 45.0, "In": 15.0, "Se": 40.0}, "how_its_cells_were_made": "A learned potential (a NEP) cooled 6 melts of about 100 atoms (starting temperature 1200 K) at 0.7 K/ps, under 0.3 GPa, and another, PET-MAD, annealed them. VASP, in r²SCAN+rVV10 without spin, then relaxed each glass's atoms and volume at 0 K. The melts were cooled under a load, which was chosen to bring six trial glasses near their measured densities. So fast a quench leaves more disorder than a real glass has, and the composition may really crystallise or unmix.", "cell": "Number 1 of 6. One cell's values scatter about the glass's.", "atoms_in_the_cell": {"As": 45, "In": 15, "Se": 40}, "structure": {"method": "A learned potential's quench, last relaxed in r²SCAN+rVV10 by our DFT code.", "cubic_cell_side_angstrom": 14.045, "positions_angstrom": {"As": [[8.61, 12.26, 7.18], [0.25, 12.37, 0.27], [5.06, 8.8, 4.38], [2.3, 6.98, 3.21], [11.88, 12.0, 13.83], [6.66, 2.0, 7.12], [7.27, 5.05, 8.88], [8.65, 7.29, 0.88], [5.17, 7.56, 2.24], [8.94, 7.74, 4.61], [3.48, 5.93, 9.21], [7.01, 9.03, 1.51], [5.21, 6.62, 5.61], [4.53, 10.86, 1.97], [0.88, 0.6, 11.27], [3.09, 11.0, 9.47], [3.59, 9.17, 7.79], [13.01, 11.61, 3.4], [0.48, 10.6, 10.93], [3.85, 12.25, 5.93], [13.73, 13.95, 2.79], [0.91, 1.41, 13.67], [4.25, 7.11, 12.85], [0.16, 1.05, 4.98], [3.3, 5.2, 4.69], [2.4, 11.95, 2.79], [5.54, 11.42, 9.32], [6.98, 5.57, 0.39], [6.49, 5.94, 3.54], [12.23, 10.43, 12.03], [0.59, 10.51, 1.87], [12.89, 7.84, 10.45], [2.81, 13.22, 11.62], [2.38, 10.53, 4.83], [5.39, 10.63, 6.95], [5.88, 12.53, 3.3], [5.06, 3.96, 11.8], [5.08, 7.84, 9.32], [1.86, 11.3, 12.82], [11.98, 8.32, 13.21], [7.42, 9.56, 3.92], [6.35, 6.05, 12.13], [8.53, 3.66, 13.95], [2.97, 5.36, 11.59], [5.07, 4.0, 9.34]], "In": [[6.52, 2.06, 2.91], [12.82, 3.25, 1.89], [3.69, 0.81, 8.58], [11.75, 0.55, 8.24], [13.07, 4.05, 8.66], [10.31, 5.05, 11.08], [11.95, 10.57, 7.08], [10.15, 0.58, 4.43], [10.57, 7.29, 7.62], [4.39, 0.39, 13.46], [13.33, 4.99, 5.33], [9.37, 8.53, 12.67], [7.46, 12.63, 13.79], [13.08, 7.04, 2.36], [10.45, 12.05, 10.53]], "Se": [[11.13, 4.83, 7.03], [2.17, 2.25, 10.09], [9.42, 7.37, 10.22], [0.98, 4.15, 7.09], [7.56, 0.86, 5.1], [11.55, 5.07, 3.25], [8.06, 7.68, 6.81], [4.66, 0.38, 2.37], [8.38, 10.93, 12.01], [12.86, 12.36, 8.81], [7.45, 4.19, 6.59], [4.81, 4.26, 2.93], [2.97, 2.52, 0.03], [1.09, 8.27, 11.12], [11.69, 9.01, 1.46], [8.73, 3.18, 2.29], [12.05, 1.78, 5.89], [1.17, 5.83, 1.41], [11.55, 0.78, 2.18], [11.31, 13.8, 12.35], [2.31, 12.62, 7.81], [4.97, 11.63, 13.82], [9.55, 10.43, 8.49], [0.73, 2.97, 3.65], [13.08, 8.16, 8.07], [10.25, 12.15, 5.37], [12.16, 2.18, 10.14], [5.87, 13.73, 9.51], [13.01, 5.49, 10.87], [13.38, 3.19, 13.45], [4.49, 8.96, 11.39], [0.33, 7.43, 4.69], [8.06, 12.58, 2.28], [9.23, 0.02, 8.69], [0.18, 11.57, 5.49], [4.42, 1.9, 6.29], [6.87, 0.95, 12.98], [10.54, 4.96, 13.7], [8.46, 3.43, 10.21], [11.2, 8.63, 5.2]]}}, "density": {"method": "The volume that VASP's r²SCAN+rVV10 gave after the learned potential's quench.", "known_error": "It was about 4% under the measured density in 32 chalcogenide glasses and films.", "g_per_cm3": 4.95}, "thermal_conductivity": {"method": "Calculated by the harmonic theory of Allen and Feldman, in r²SCAN+rVV10 without spin, by our plane-wave PAW DFT code. That relaxed the cell's atoms again at its volume, to 0.003 eV/Å, and found its force constants by perturbation theory, at 300 eV and Γ. They were interpolated to 4×4×4 wavevectors, with the long-ranged forces of the Born charges. A mode's diffusivity sums its couplings to the others by the heat flux, and we gave that sum's delta function a Gaussian's standard deviation of 0.42 meV, which is four spacings of the lower half of the modes. The modes have Bose–Einstein statistics, and the structure is frozen at every temperature. Anharmonicity, the long free paths of sound waves, any electrons' heat and a film's interfaces are left out.", "known_error": "It usually reads low, and it failed its check on changes. For about 35 chalcogenide glasses and films at room temperature, it gave a median of about 0.75 of the measured value, and 0.6 to 1.15 for eight in ten. Most bulk selenides read about 0.7, as did Ge₂Sb₂Te₅, the best-measured film, while one laboratory's films and two Te-rich glasses mostly read high. It followed the changes among bulk Ge–Ga–Se glasses, but among like tellurides it did worse than assuming none. Other temperatures are unchecked, and many such glasses soften or crystallise below 600 K.", "at_300_k_w_per_m_k": 0.153, "along_x_y_and_z_at_300_k_w_per_m_k": [0.14, 0.149, 0.17], "by_temperature_w_per_m_k": {"100 K": 0.138, "150 K": 0.147, "200 K": 0.15, "250 K": 0.152, "300 K": 0.153, "400 K": 0.154, "500 K": 0.155, "600 K": 0.155}}, "dielectric_response": {"method": "Perturbation theory in r²SCAN+rVV10 by our DFT code, on one shifted k-point, with the ions' part from the harmonic modes at Γ. One soft mode can dominate that part in a cell.", "known_error": "These weren't checked against measurements, and defect levels in a quenched cell's gap can inflate them. In 99 chalcogenide cells the electronic constant was a median 6% above that of a method in VASP, and the static one 9%. In this cell, the program warned that the k-points may be too few for this response.", "electronic_dielectric_constant": 10.5, "static_dielectric_constant": 17.4, "mean_born_charges_e": {"As": 0.5, "In": 3.14, "Se": -1.74}}, "run_times": ["r²SCAN+rVV10 relaxation, perturbation theory with a field and Allen–Feldman sums in our DFT code (100 atoms): 660 s on 16 vCPUs (AMD EPYC)."]}